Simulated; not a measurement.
{"formula": "LiTiCoSi", "space_group": "F-43m", "property": "relaxed structure and formation energy", "method": {"name": "r²SCAN", "program": "dft", "known_error": "On alloys and other crystals with few anions or none in our tests, it missed measured formation enthalpies by 0.05 eV per atom and volumes by 1.5% on average. Its competing phases and elements may have used any of our builds. Put on one zero, their energies agreed within 0.13 meV per atom in nine of ten, but about one magnetic run in fifty ended in another state."}, "notes": ["A learned potential took the relaxation's first steps, and DFT finished it. No distortion of lower symmetry was looked for, except any that an order of spins or orbitals brings, so the crystal may be unstable against one.", "The hull is built from a list of measured and predicted phases of these elements, in the same method. Most of those were relaxed by a learned potential and then loosely by DFT, which in a few left the potential's cell as it was.", "In our tests the cohesive energies of 22 transition metals missed by 0.4 eV per atom on average, and a compound carries its elements' errors in proportion.", "Our list of phases has no other structure of this formula, so none was compared.", "r²SCAN puts the magnetic metals Cr, Fe and Co too low in energy beside many of their compounds, so one that has been made can seem unstable, most of all where that element is among its competing phases. In our tests, the formation energies of CoSb, Co₂P, Zr₂Co, HfCo₂, FeGe, FeSi and Cr₃Si lay about 0.1 to 0.2 eV per atom above measured ones, but those of Pt's alloys with Cr or Fe (CrPt₃, FePt, FePt₃ and Fe₃Pt) lay about as far below.", "In an intermetallic compound, boride, carbide or silicide of a transition metal, the gap in r²SCAN can be too wide as well as too narrow."], "structure": {"cell": {"a": 5.701}, "sites": [["Li", "4a", 0, 0, 0], ["Ti", "4c", 0.25, 0.25, 0.25], ["Co", "4b", 0.5, 0.5, 0.5], ["Si", "4d", 0.75, 0.75, 0.75]], "relaxed_in": "r²SCAN", "before_relaxation": {"source": "a calculated one from the Open Quantum Materials Database", "space_group": "F-43m", "cell": {"a": 5.722}, "sites": [["Li", "4a", 0, 0, 0], ["Ti", "4c", 0.25, 0.25, 0.25], ["Co", "4b", 0.5, 0.5, 0.5], ["Si", "4d", 0.75, 0.75, 0.75]]}}, "values": {"formation_energy_eV_per_atom": -0.588, "energy_above_hull_meV_per_atom": 0, "cohesive_energy_eV_per_atom": 4.5, "band_gap_eV": 1.52, "gap_is_direct": false, "least_direct_gap_eV": 1.9, "density_g_per_cm3": 5.08, "volume_Å3_per_atom": 11.58, "magnetic_order": "none", "dimensions_of_bonding": 3, "is_polar": false, "nearest_neighbours_Å": {"Li–Si": 2.47, "Li–Ti": 2.47, "Ti–Co": 2.47}, "neighbours": {"Li": "4 Ti at 2.47 Å, 4 Si at 2.47 Å and 6 Co at 2.85 Å", "Ti": "4 Co at 2.47 Å, 4 Li at 2.47 Å and 6 Si at 2.85 Å", "Co": "4 Ti at 2.47 Å, 4 Si at 2.47 Å and 6 Li at 2.85 Å", "Si": "4 Li at 2.47 Å, 4 Co at 2.47 Å and 6 Ti at 2.85 Å"}, "lowest_mixture_of_other_formulas": [{"formula": "TiCoSi", "space_group": "Pnma", "share_of_atoms": 0.75, "formation_energy_eV_per_atom": -0.762, "structure_is_from": "the Materials Project"}, {"formula": "Li", "share_of_atoms": 0.25}], "energy_above_that_mixture_meV_per_atom": -16}, "notes_on_the_results": {"notes": ["The formation energy is relative to bcc Li, ω-Ti (lower in r²SCAN than its usual form), ferromagnetic fcc Co (lower in r²SCAN than its usual form) and diamond Si.", "The relaxed crystal is itself among the listed phases, one from OQMD.", "No moments survive from a start with parallel spins.", "The band gap is indirect, from L to X. The least direct gap lies at W."]}, "run_times": {"relaxation_and_ground_state": ["The learned potential PET-OMat, first guess at the structure, which DFT may not use (4 atoms): 8 s on 4 vCPUs (AMD EPYC).", "r²SCAN single point, 2 runs (4 atoms): 4 s (6×6×6 k-mesh, spin-polarised) and 4 s (9×9×9 k-mesh) on 4 vCPUs.", "r²SCAN relaxation (4 atoms, 6×6×6 k-mesh, 5 steps): 8 s on 4 vCPUs (Intel Xeon 6975P-C).", "r²SCAN single point with band energies, 2 runs (4 atoms, 6×6×6 k-mesh): 4 s (bands at 24 k-points) and 5 s (bands at 53 k-points) on 4 vCPUs.", "Together these used 2.2 vCPU-minutes."]}}